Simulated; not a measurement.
{"formula": "Cs2IrOCl5", "space_group": "Cmcm", "property": "infrared spectrum", "method": {"name": "r²SCAN+rVV10, from the harmonic vibrations at Γ and the Born charges, with those charges from Berry phases, and with the electronic permittivity in HSE06", "program": "dft", "known_error": "In our tests of r²SCAN on 200 measured infrared and Raman lines of 41 crystals, half of the frequencies were within 1.6% and nine in ten within 7%, soft ones worst, but no intensity was compared with a measurement; none of those tests was on a magnet."}, "notes": ["In our tests HSE06's electronic permittivity was 5% below the measured one in MnO, and 7 to 25% below PBEsol+U's in four oxides.", "By symmetry, the optical modes are 8Ag + 8B1g + 3B2g + 8B3g, seen in Raman spectra alone; 7B1u + 7B2u + 7B3u, seen in infrared spectra alone; and 3Au, seen in neither.", "Only a few kinds of bond are examined in naming a mode's motion, so it may also stretch others.", "The magnetic order has less symmetry than the atoms, and the modes are averaged over its domains, so any splitting that it causes is left out.", "The lines are at their harmonic, transverse frequencies. Stability away from Γ wasn't calculated. Intensities are areas, averaged over directions and for a mole of the formula as it's written. A relative one has the largest as 100, and is null where symmetry forbids the line. Brackets give the direction of the field that is absorbed. Only the main shares of the kinetic energy are given.", "The values leave out spin–orbit coupling.", "The remaining notes are on the crystal's structure and ground state.", "Without a U, the gap in r²SCAN+rVV10 of a compound with moments on an open d shell can be several times too narrow.", "The magnetic orders were compared without spin–orbit coupling, which is strong on Ir, and can change which is lowest.", "r²SCAN+rVV10 can choose the wrong magnetic order, or give one to a crystal that really has none."], "caution": "Some of these results are doubtful; see the notes after them.", "values": {"infrared_active_lines": 21, "strongest_line_cm-1": 301, "its_intensity_km_per_mol": 188, "total_intensity_km_per_mol": 800, "highest_polar_longitudinal_frequency_cm-1": 822, "lines": [{"frequency_cm-1": 24, "symmetry": "B3g", "relative_intensity": null, "raman_active": true, "kinetic_energy": "Cs 58%, Cl 38%"}, {"frequency_cm-1": 35, "symmetry": "B1g", "relative_intensity": null, "raman_active": true, "kinetic_energy": "Ir 36%, Cl 33%, Cs 21%"}, {"frequency_cm-1": 44, "symmetry": "Ag", "relative_intensity": null, "raman_active": true, "kinetic_energy": "Cs 46%, Ir 31%, Cl 21%"}, {"frequency_cm-1": 45, "symmetry": "B1g", "relative_intensity": null, "raman_active": true, "kinetic_energy": "Cs 88%"}, {"frequency_cm-1": 46, "symmetry": "B3u (∥ a)", "relative_intensity": 11, "raman_active": false, "kinetic_energy": "Cs 59%, Cl 23%"}, {"frequency_cm-1": 50, "symmetry": "B1u (∥ c)", "relative_intensity": 8, "raman_active": false, "kinetic_energy": "Cs 78%, Cl 18%"}, {"frequency_cm-1": 51, "symmetry": "B3g", "relative_intensity": null, "raman_active": true, "kinetic_energy": "Ir 46%, Cl 32%, Cs 19%"}, {"frequency_cm-1": 53, "symmetry": "Ag", "relative_intensity": null, "raman_active": true, "kinetic_energy": "Cs 88%"}, {"frequency_cm-1": 59, "symmetry": "B1u (∥ c)", "relative_intensity": 8, "raman_active": false, "kinetic_energy": "Cl 50%, Cs 47%"}, {"frequency_cm-1": 62, "symmetry": "B3u (∥ a)", "relative_intensity": 2, "raman_active": false, "kinetic_energy": "Cs 76%"}, {"frequency_cm-1": 65, "symmetry": "B2u (∥ b)", "relative_intensity": 8, "raman_active": false, "kinetic_energy": "Cs 82%"}, {"frequency_cm-1": 65, "symmetry": "B1g", "relative_intensity": null, "raman_active": true, "kinetic_energy": "Cs 82%"}, {"frequency_cm-1": 71, "symmetry": "B3g", "relative_intensity": null, "raman_active": true, "kinetic_energy": "Cs 73%"}, {"frequency_cm-1": 76, "symmetry": "Ag", "relative_intensity": null, "raman_active": true, "kinetic_energy": "Cs 63%, Ir 23%"}, {"frequency_cm-1": 77, "symmetry": "B1u (∥ c)", "relative_intensity": 6, "raman_active": false, "kinetic_energy": "Cl 38%, Cs 32%, Ir 20%"}, {"frequency_cm-1": 80, "symmetry": "B2u (∥ b)", "relative_intensity": 13, "raman_active": false, "kinetic_energy": "Cs 75%"}, {"frequency_cm-1": 81, "symmetry": "B3g", "relative_intensity": null, "raman_active": true, "kinetic_energy": "Cs 48%, Cl 46%"}, {"frequency_cm-1": 82, "symmetry": "B2g", "relative_intensity": null, "raman_active": true, "kinetic_energy": "Cl 100%"}, {"frequency_cm-1": 84, "symmetry": "B1g", "relative_intensity": null, "raman_active": true, "kinetic_energy": "Cl 82%"}, {"frequency_cm-1": 85, "symmetry": "Au", "relative_intensity": null, "raman_active": false, "kinetic_energy": "Cl 100%"}, {"frequency_cm-1": 97, "symmetry": "B3u (∥ a)", "relative_intensity": 17, "raman_active": false, "kinetic_energy": "Cl 69%, Cs 22%"}, {"frequency_cm-1": 144, "symmetry": "B3g", "relative_intensity": null, "raman_active": true, "kinetic_energy": "Cl 95%"}, {"frequency_cm-1": 145, "symmetry": "B1u (∥ c)", "relative_intensity": 0, "raman_active": false, "kinetic_energy": "Cl 95%"}, {"frequency_cm-1": 146, "symmetry": "B2g", "relative_intensity": null, "raman_active": true, "kinetic_energy": "Cl 100%"}, {"frequency_cm-1": 153, "symmetry": "Au", "relative_intensity": null, "raman_active": false, "kinetic_energy": "Cl 100%"}, {"frequency_cm-1": 160, "symmetry": "B1g", "relative_intensity": null, "raman_active": true, "kinetic_energy": "Cl 87%"}, {"frequency_cm-1": 161, "symmetry": "B3u (∥ a)", "relative_intensity": 0, "raman_active": false, "kinetic_energy": "Cl 92%"}, {"frequency_cm-1": 165, "symmetry": "Ag", "relative_intensity": null, "raman_active": true, "kinetic_energy": "Cl 92%"}, {"frequency_cm-1": 166, "symmetry": "B2u (∥ b)", "relative_intensity": 0, "raman_active": false, "kinetic_energy": "Cl 93%"}, {"frequency_cm-1": 178, "symmetry": "B1g", "relative_intensity": null, "raman_active": true, "kinetic_energy": "Cl 90%"}, {"frequency_cm-1": 179, "symmetry": "B1u (∥ c)", "relative_intensity": 3, "raman_active": false, "kinetic_energy": "Cl 88%"}, {"frequency_cm-1": 180, "symmetry": "B3g", "relative_intensity": null, "raman_active": true, "kinetic_energy": "Cl 89%"}, {"frequency_cm-1": 180, "symmetry": "B3u (∥ a)", "relative_intensity": 4, "raman_active": false, "kinetic_energy": "Cl 86%"}, {"frequency_cm-1": 181, "symmetry": "B2u (∥ b)", "relative_intensity": 12, "raman_active": false, "kinetic_energy": "Cl 76%, Ir 20%"}, {"frequency_cm-1": 183, "symmetry": "Ag", "relative_intensity": null, "raman_active": true, "kinetic_energy": "Cl 77%, Ir 20%"}, {"frequency_cm-1": 231, "symmetry": "B1g", "relative_intensity": null, "raman_active": true, "kinetic_energy": "O 71%, Cl 15%", "motion": "turns IrO groups"}, {"frequency_cm-1": 235, "symmetry": "B3u (∥ a)", "relative_intensity": 18, "raman_active": false, "kinetic_energy": "O 74%, Cl 15%", "motion": "turns IrO groups"}, {"frequency_cm-1": 243, "symmetry": "B1u (∥ c)", "relative_intensity": 18, "raman_active": false, "kinetic_energy": "O 81%", "motion": "turns IrO groups"}, {"frequency_cm-1": 250, "symmetry": "B3g", "relative_intensity": null, "raman_active": true, "kinetic_energy": "O 80%", "motion": "turns IrO groups"}, {"frequency_cm-1": 265, "symmetry": "Ag", "relative_intensity": null, "raman_active": true, "kinetic_energy": "Cl 94%", "motion": "stretches Ir–Cl"}, {"frequency_cm-1": 273, "symmetry": "B2u (∥ b)", "relative_intensity": 57, "raman_active": false, "kinetic_energy": "Cl 92%", "motion": "stretches Ir–Cl"}, {"frequency_cm-1": 300, "symmetry": "B1g", "relative_intensity": null, "raman_active": true, "kinetic_energy": "Cl 75%, Ir 22%", "motion": "stretches Ir–Cl"}, {"frequency_cm-1": 301, "symmetry": "B3u (∥ a)", "relative_intensity": 100, "raman_active": false, "kinetic_energy": "Cl 75%, Ir 24%", "motion": "stretches Ir–Cl"}, {"frequency_cm-1": 307, "symmetry": "B2g", "relative_intensity": null, "raman_active": true, "kinetic_energy": "Cl 100%", "motion": "stretches Ir–Cl"}, {"frequency_cm-1": 307, "symmetry": "Au", "relative_intensity": null, "raman_active": false, "kinetic_energy": "Cl 100%", "motion": "stretches Ir–Cl"}, {"frequency_cm-1": 308, "symmetry": "B1u (∥ c)", "relative_intensity": 91, "raman_active": false, "kinetic_energy": "Cl 76%, Ir 22%", "motion": "stretches Ir–Cl"}, {"frequency_cm-1": 310, "symmetry": "B3g", "relative_intensity": null, "raman_active": true, "kinetic_energy": "Cl 75%, Ir 24%", "motion": "stretches Ir–Cl"}, {"frequency_cm-1": 331, "symmetry": "B2u (∥ b)", "relative_intensity": 5, "raman_active": false, "kinetic_energy": "Cl 98%", "motion": "stretches Ir–Cl"}, {"frequency_cm-1": 333, "symmetry": "Ag", "relative_intensity": null, "raman_active": true, "kinetic_energy": "Cl 97%", "motion": "stretches Ir–Cl"}, {"frequency_cm-1": 819, "symmetry": "B2u (∥ b)", "relative_intensity": 43, "raman_active": false, "kinetic_energy": "O 93%", "motion": "stretches Ir–O"}, {"frequency_cm-1": 819, "symmetry": "Ag", "relative_intensity": null, "raman_active": true, "kinetic_energy": "O 93%", "motion": "stretches Ir–O"}]}, "structure": {"cell": {"a": 7.086, "b": 16.304, "c": 8.526}, "sites": [["Cs", "4c", 0, 0.0316, 0.25], ["Cs", "4c", 0, 0.7255, 0.25], ["Ir", "4c", 0, 0.3896, 0.25], ["O", "4c", 0, 0.4987, 0.25], ["Cl", "4c", 0, 0.2419, 0.25], ["Cl", "16h", 0.2351, 0.3832, 0.0554]], "relaxed_in": "r²SCAN+rVV10", "starting_structure": "a calculated one from the Materials Project"}, "ground_state": {"method": "r²SCAN+rVV10", "program": "dft", "energy_above_hull_meV_per_atom": 34, "magnetic_order": "antiferromagnetic"}, "notes_on_the_results": {"notes": ["The second strongest line, at 308 cm⁻¹, is 91% as strong as the strongest, so a small error could make them change places.", "The Born charges, as means over directions and each element's atoms, are 1.41 for Cs, 2.49 for Ir, −0.69 for O and −0.92 for Cl. A line's dipole needn't follow from the mean Born charges, since their principal values run from −1.09 to −0.46 for O and from −2.02 to −0.40 for Cl.", "The remaining notes are on the crystal's structure and ground state.", "By the formula's charges, its Ir has four 5d electrons, and in an octahedron spin–orbit coupling usually leaves such an ion with no moment (J = 0). So the real crystal may well have no moments on Ir, and no order of them. In our tests K₂OsBr₆ and Ba₂YIrO₆ kept their moments even with the coupling, though both are really non-magnetic (Warzanowski et al., doi:10.1103/PhysRevB.108.125120, 2023; and Hammerath et al., arXiv:1707.06027, 2017)."]}, "run_times": {"this_property": ["r²SCAN+rVV10 finite-difference Γ-point phonons with their ground state (36 atoms, 18 k-points, spin-polarised): 21 min on 16 vCPUs (Intel Xeon).", "r²SCAN+rVV10 single point with Berry-phase polarisation, 33 runs (36 atoms, 48 k-points, spin-polarised): 41 s to 2.7 min each on 16 vCPUs, summing to 56 min.", "HSE06 single point (36 atoms, 6 k-points, spin-polarised): 65 s on 16 vCPUs (Intel Xeon).", "HSE06 DFPT permittivity and Born charges with their ground state (36 atoms, 6 k-points, further k-points of its own for the field's response, spin-polarised): 16 min on 32 vCPUs (Intel Xeon).", "Together these used 29 vCPU-hours."]}}